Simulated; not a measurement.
{"formula": "Li2NbVS4", "space_group": "P-6m2", "property": "refractive index and optical absorption", "method": {"name": "r²SCAN by independent particles, moved to HSE06's gap, without excitons, local fields, phonons or spin–orbit coupling", "program": "dft", "known_error": "We have no test on magnets, and in our tests on 54 other crystals with direct gaps over 1.2 eV, it missed the refractive index measured below the gap by 3% on average."}, "notes": ["HSE06 can open a false gap in a magnetic chalcogenide, pnictide or intermetallic compound of V, Cr, Fe, Co or Ni that is really a metal, or make a real gap far too wide: in one of our tests three times the measured one.", "The onsets share the error of HSE06's gap. In our tests on 44 magnetic insulators of 3d metals, HSE06 missed the measured gap, mostly an edge of absorption, by 0.7 eV on average, and was usually too wide.", "The remaining notes are on the crystal's structure and ground state.", "A non-collinear magnetic order, of which none was calculated, may be lower.", "r²SCAN can choose the wrong magnetic order, or give one to a crystal that really has none."], "caution": "Some of these results are doubtful; see the notes after them.", "structure": {"cell": {"a": 3.344, "c": 12.762}, "sites": [["Li", "2g", 0, 0, 0.2534], ["Nb", "1a", 0, 0, 0], ["V", "1b", 0, 0, 0.5], ["S", "2h", "1/3", "2/3", 0.1238], ["S", "2i", "2/3", "1/3", 0.3854]], "relaxed_in": "r²SCAN", "starting_structure": "a calculated one from the Open Quantum Materials Database"}, "values": {"refractive_index_at_long_wavelengths": 3.5, "electronic_permittivity": 12.2, "refractive_index_at_589_nm": 4.3, "refractive_index_at_589_nm_by_polarisation": {"across c": 4.83, "along c": 2.99}, "birefringence_at_long_wavelengths": 1.045, "birefringence_at_589_nm": 1.949, "abbe_number": null, "onset_of_direct_absorption_at_1_per_μm_eV": 0.88, "onset_above_band_gap_eV": 0.39, "onset_of_direct_absorption_at_10_per_μm_eV": 1.39, "direct_absorption_at_589_nm_per_μm": 17, "efficiency_of_an_ideal_solar_cell_0.5_μm_thick_by_direct_absorption_percent": 11.7}, "ground_state": {"method": "r²SCAN", "program": "dft", "energy_above_hull_meV_per_atom": 18, "magnetic_order": "antiferromagnetic"}, "notes_on_the_results": {"notes": ["Every transition is moved up by 0.36 eV, which makes the least direct gap 0.62 eV, as in HSE06. The band gap in HSE06 is 0.50 eV, and without phonons nothing is absorbed between the two.", "The transition across r²SCAN's least direct gap is forbidden or nearly so: its Kane energy 2|p|²/m is under 0.01 eV. The first transition at that point whose mean Kane energy is 1 eV or more lies 1.55 eV higher.", "Some polarisation reaches 1 per μm at 0.86 eV, and at 1.24 eV all of them do, a spread of 0.39 eV. By axis, it is first reached at 0.88 eV across c and 1.24 eV along c.", "Up to 8 eV, the mean ε₂, smoothed by 0.1 eV, has peaks of 5.0 at 1.1 eV, 10 at 2.8 eV, 8.3 at 4.0 eV and 11 at 5.2 eV.", "Light of 589 nm lies above the direct gap, so the index there is the real part of a complex one, which we haven't tested and which can change fast with the wavelength. The mean index rises by 0.0279 from 656 to 486 nm, for an Abbe number of 118.1, which doesn't count, since the crystal absorbs at or near those wavelengths.", "Sunlight (AM1.5G) offers 66.7 mA/cm² above the band gap of 0.50 eV, of which a film 500 nm thick on a mirror, with no reflection at its front, absorbs 54.3 by direct transitions. With only the radiative loss of a perfect absorber with that gap, a film's efficiency would be 11.7%. That is as uncertain as the absorption near the edge.", "The shift exceeds the gap that it corrects, so the strength of the absorption near the edge is uncertain. Where that absorption is strong, the index is uncertain too, even at long wavelengths. In a magnet one shift for all transitions is crude, and those within an ion's own shell, which colour many such crystals, are missing. Its magnetic order, with its orbitals, has less symmetry than the given structure, and so adds to any difference between polarisations. Domains, or warmth, would average that part out.", "The order of its spins splits polarisations that the given structure makes alike, so the spread of the onsets is unsure, and the birefringence may owe something to that order.", "The remaining notes are on the crystal's structure and ground state.", "In its magnetic order, a distortion shifts atoms by up to 0.01 Å, which is averaged out in the structure that is given.", "Calculated moments can open a gap as narrow as this crystal's in one that is really a metal, as r²SCAN's do in TaSe₂, though a real gap may also be wider."]}, "run_times": {"this_property": ["HSE06 single point with band energies, 3 runs (32 atoms, 18 k-points, spin-polarised): from 3.0 min (bands at 11 k-points) to 4.3 min (bands at 8 k-points) on 16 vCPUs, summing to 10 min.", "PBEsol+U single point, 4 runs (32 atoms, 8 k-points, spin-polarised): 17 to 36 s each on 4 vCPUs (Intel Xeon), summing to 1.9 min.", "PBEsol+U search for the lowest filling of the orbitals (32 atoms, 8 k-points, spin-polarised, light settings): 3.2 min on 4 vCPUs (Intel Xeon).", "r²SCAN single point with independent-particle optics (32 atoms, 144 k-points, 255 bands, k·p interpolation between the k-points, spin-polarised): 4.9 min on 16 vCPUs (Intel Xeon).", "r²SCAN single point with independent-particle optics (32 atoms, 144 k-points, 1 k-point for the optics, 78 empty bands, spin-polarised): 88 s on 16 vCPUs (Intel Xeon).", "Together these used 4.8 vCPU-hours."]}}